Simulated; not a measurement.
{"material": "amorphous Sn₁₃Se₈₇", "family": "selector and phase-change alloys", "design": {"base": "Se", "second": "Sn", "second_percent": 13, "third": null, "third_percent": 0, "fourth": null, "fourth_percent": 0}, "nominal_atomic_percent": {"Se": 87.0, "Sn": 13.0}, "method": "One cell of this glass, which learned potentials quenched from the melt and DFT then relaxed. One cell's values scatter about the glass's. The melts were cooled under a load, which was chosen to bring six trial glasses near their measured densities. So fast a quench leaves more disorder than a real glass has, and the composition may really crystallise or unmix. VASP then calculated the cells in r²SCAN+rVV10 at one k-point, without spin. A cell counts as relaxed if no force is over 0.15 eV/Å. A learned potential proposes how the ions follow a strain or a field, and directions in which it slides are pinned. That can leave one cell's modulus a fifth too high. The moduli are Voigt's averages, an upper bound. Neighbours are counted within 0.4 Å of the sum of their covalent radii but not across four-membered rings, and their means are over the atoms. The mean bond length averages each kind of bond's median. The formation energy is from the elements' crystals and molecules, whose runs had their own cutoff and k-meshes, with no correction. The electrons' responses are plain r²SCAN's. The spectrum is of independent electrons on a finer mesh, with the empty bands raised by HSE06's shift. Tauc's line is fitted where α is 100,000 to 400,000 per cm. The index is at 1550 nm, from that spectrum alone. The index leaves out the defects' absorption, below the Tauc gap or under 0.25 eV in r²SCAN. A nearly gapless cell's index can be a fifth from the others'.", "check_against_measurements": {"summary": "Against measurements on chalcogenide films and glasses, this method's mean error, and its root-mean-square error in a change, were: density 3% low and 4% (32 cases, and 1 with no value); Young's modulus 14% low and 20% (32 cases); index 7% high and 11% (18 cases); dielectric constant κ 4% high and 24% (8 cases, and 2 with no value); Tauc gap 22% low and 29% (27 cases). Over amorphous materials of all sorts, they were 1% high and 2% for 50 bond lengths, and 1% high and 13% for 53 coordination numbers. Between like materials the Tauc gap did no better than predicting no change. There were too few cases to judge dielectric constant κ. No formation energy or thermal conductivity was compared.", "properties": {"density": {"bar": "met", "least_change_taken_as_resolved": "10%"}, "Young's modulus": {"bar": "missed, with an error in a change of 20%, against a bar of 13% and 44% for predicting no change", "least_change_taken_as_resolved": "22%"}, "refractive index": {"bar": "missed, with an error in a change of 11%, against a bar of 3.5% and 22% for predicting no change", "least_change_taken_as_resolved": "13%"}, "mean bond length": {"bar": "missed, with an error in a change of 2.7% among films, against a bar of 2% and 22% for predicting no change", "least_change_taken_as_resolved": "4%"}, "mean coordination number": {"bar": "missed, with an error in a change of 13% (15% among films), against a bar of 10% and 69% for predicting no change", "least_change_taken_as_resolved": "17%"}}, "failed": {"Tauc gap, between like materials": "an error in a change of 29%, against a bar of 9% and 24% for predicting no change"}}, "atoms_in_the_cell": {"Se": 87, "Sn": 13}, "density_g_per_cm3": 4.455, "youngs_modulus_gpa": 12.699, "mean_coordination": 2.26, "mean_bond_length_angstrom": 2.462, "formation_energy_ev_per_atom": -0.059, "static_dielectric_constant": 9.055, "refractive_index": 2.67, "tauc_gap_ev": 1.409, "bulk_modulus_gpa": 10.781, "shear_modulus_gpa": 4.871, "electronic_dielectric_constant": 6.953, "hse06_gap_between_levels_at_gamma_ev": 1.779, "failures": [], "structure_from_the_learned_potential": {"cubic_cell_side_angstrom": 14.554, "positions_angstrom": {"Se": [[8.989, 6.34, 2.358], [6.327, 0.201, 1.349], [3.329, 9.468, 7.044], [10.261, 0.012, 11.228], [13.644, 11.474, 0.974], [4.472, 10.331, 4.429], [1.183, 3.63, 3.375], [11.979, 6.944, 4.148], [11.73, 1.822, 10.992], [6.364, 5.762, 13.392], [5.321, 2.779, 3.383], [13.764, 2.933, 8.212], [6.533, 9.859, 1.47], [10.764, 6.274, 11.603], [13.176, 0.993, 5.004], [5.683, 4.177, 1.437], [11.644, 2.068, 8.601], [2.709, 4.736, 13.854], [4.944, 11.354, 2.344], [13.881, 2.609, 14.164], [9.11, 11.775, 14.183], [6.444, 5.812, 8.107], [7.252, 9.149, 12.415], [8.109, 1.997, 8.078], [8.719, 6.396, 10.401], [4.965, 1.495, 14.454], [13.807, 13.287, 4.779], [8.151, 8.65, 10.287], [8.576, 10.943, 1.756], [4.473, 2.391, 8.847], [11.055, 8.642, 5.581], [12.315, 10.164, 2.398], [14.021, 6.476, 0.954], [4.674, 13.223, 8.065], [5.396, 7.779, 12.647], [10.303, 5.369, 13.683], [3.816, 8.333, 9.063], [13.682, 7.925, 10.411], [12.113, 7.293, 8.806], [1.243, 11.587, 1.859], [0.843, 8.078, 3.857], [8.333, 0.645, 4.982], [11.128, 3.399, 2.22], [7.26, 8.679, 5.356], [6.589, 6.221, 2.303], [4.181, 6.104, 8.545], [9.573, 1.665, 13.967], [9.131, 7.951, 6.637], [9.72, 13.924, 6.429], [3.934, 6.028, 4.779], [8.005, 4.34, 4.936], [2.553, 3.297, 9.777], [9.161, 3.803, 6.893], [13.731, 5.872, 13.244], [6.474, 13.958, 12.038], [9.809, 11.75, 5.56], [6.515, 11.824, 7.73], [7.845, 12.266, 11.134], [0.969, 9.419, 12.81], [1.684, 12.897, 8.31], [11.865, 4.98, 5.394], [5.419, 4.684, 11.484], [11.084, 10.877, 11.295], [1.398, 6.136, 12.434], [0.534, 9.452, 9.308], [2.777, 0.915, 0.566], [6.593, 13.76, 4.492], [8.165, 12.986, 8.925], [2.586, 14.268, 4.385], [10.574, 13.903, 2.267], [2.507, 0.355, 11.85], [10.956, 10.677, 8.936], [9.054, 2.604, 1.541], [4.181, 11.05, 11.297], [3.696, 7.977, 1.036], [4.231, 11.754, 13.528], [1.155, 6.053, 7.256], [6.378, 2.581, 11.561], [9.736, 7.344, 0.429], [13.89, 10.413, 5.91], [0.321, 11.638, 12.425], [4.458, 2.612, 6.48], [11.983, 12.922, 11.805], [8.396, 2.68, 10.346], [13.99, 13.546, 8.709], [14.174, 0.659, 0.858], [1.089, 1.574, 10.42]], "Sn": [[6.355, 6.279, 5.535], [8.034, 14.142, 14.082], [2.172, 12.566, 10.835], [3.324, 8.173, 3.539], [2.953, 1.829, 2.97], [2.57, 10.123, 0.171], [4.611, 0.115, 5.893], [12.323, 1.155, 2.615], [0.985, 8.492, 6.438], [13.294, 5.397, 7.508], [11.652, 12.207, 3.811], [13.369, 11.124, 8.299], [0.781, 4.268, 0.949]]}}, "structure_relaxed_by_dft": {"cubic_cell_side_angstrom": 14.637, "positions_angstrom": {"Se": [[9.04, 6.392, 2.355], [6.399, 0.156, 1.369], [3.313, 9.523, 7.063], [10.303, 0.074, 11.264], [13.71, 11.549, 0.98], [4.447, 10.368, 4.398], [1.222, 3.649, 3.363], [12.001, 6.959, 4.246], [11.816, 1.849, 11.118], [6.416, 5.819, 13.461], [5.426, 2.831, 3.395], [13.876, 2.956, 8.306], [6.573, 9.937, 1.486], [10.78, 6.354, 11.657], [13.229, 1.054, 5.036], [5.747, 4.282, 1.442], [11.767, 2.058, 8.714], [2.69, 4.527, 13.8], [4.913, 11.412, 2.319], [14.001, 2.556, 14.25], [9.155, 11.86, 14.269], [6.431, 5.805, 8.144], [7.283, 9.181, 12.464], [8.061, 2.031, 8.045], [8.754, 6.454, 10.411], [5.112, 1.565, 14.569], [13.878, 13.427, 4.863], [8.124, 8.709, 10.315], [8.546, 11.146, 1.787], [4.558, 2.475, 8.873], [11.045, 8.656, 5.655], [12.452, 10.254, 2.486], [14.069, 6.397, 0.823], [4.679, 13.346, 8.193], [5.414, 7.841, 12.721], [10.31, 5.426, 13.722], [3.829, 8.384, 9.069], [13.691, 7.925, 10.431], [12.165, 7.31, 8.758], [1.248, 11.712, 1.827], [0.799, 8.162, 3.889], [8.349, 0.589, 4.96], [11.21, 3.413, 2.169], [7.239, 8.74, 5.417], [6.633, 6.327, 2.305], [4.158, 6.142, 8.566], [9.571, 1.693, 14.041], [9.091, 8.044, 6.73], [9.743, 13.998, 6.44], [3.932, 6.056, 4.773], [8.014, 4.447, 4.929], [2.627, 3.265, 9.879], [9.127, 3.861, 6.903], [13.956, 5.836, 13.169], [6.512, 14.042, 12.096], [9.902, 11.814, 5.589], [6.519, 11.938, 7.841], [7.955, 12.379, 11.208], [1.004, 9.475, 12.923], [1.684, 12.956, 8.385], [11.911, 4.973, 5.454], [5.463, 4.683, 11.601], [11.21, 10.954, 11.421], [1.57, 6.206, 12.55], [0.534, 9.43, 9.367], [2.922, 1.004, 0.57], [6.557, 13.819, 4.568], [8.234, 13.069, 8.97], [2.648, 14.371, 4.367], [10.683, 13.974, 2.291], [2.513, 0.251, 11.972], [11.012, 10.707, 9.074], [9.103, 2.606, 1.559], [4.285, 11.076, 11.416], [3.665, 8.005, 1.047], [4.273, 11.824, 13.646], [1.158, 6.085, 7.269], [6.501, 2.611, 11.581], [9.762, 7.376, 0.398], [13.903, 10.446, 6.008], [0.362, 11.691, 12.443], [4.474, 2.638, 6.484], [12.011, 13.073, 11.858], [8.465, 2.75, 10.261], [14.071, 13.526, 8.933], [14.279, 0.632, 0.919], [1.178, 1.504, 10.506]], "Sn": [[6.333, 6.326, 5.594], [8.066, 14.221, 14.147], [2.251, 12.554, 10.886], [3.279, 8.201, 3.545], [3.059, 1.884, 2.998], [2.59, 10.205, 0.188], [4.602, 0.119, 5.986], [12.404, 1.179, 2.624], [0.96, 8.537, 6.469], [13.389, 5.396, 7.547], [11.765, 12.314, 3.871], [13.435, 11.123, 8.418], [0.82, 4.237, 0.925]]}}, "run_times": ["melt and quench on a learned NEP in LAMMPS, and an anneal on PET-MAD-S 1.6, 6 runs (100 atoms): 993 to 1,337 s each on 4 vCPUs (AMD EPYC, Intel Xeon).", "r²SCAN+rVV10 relaxation in VASP, 6 runs (100 atoms): 305 to 1,516 s each on 16 vCPUs (AMD EPYC, Intel Xeon).", "r²SCAN response to a field in VASP, with no result: 118 s on 16 vCPUs (AMD EPYC).", "r²SCAN+rVV10 elastic constants in VASP, 6 runs (100 atoms): 711 to 1,106 s each on 16 vCPUs (AMD EPYC, Intel Xeon).", "HSE06 levels in VASP, 4 runs (100 atoms): 170 to 297 s each on 16 vCPUs (AMD EPYC, Intel Xeon).", "r²SCAN optical spectrum in VASP, 4 runs (100 atoms): 382 to 785 s each on 16 vCPUs (AMD EPYC).", "r²SCAN response to a field in VASP, 3 runs (100 atoms): 1,708 to 2,607 s each on 16 vCPUs (AMD EPYC).", "r²SCAN+rVV10 force constants in VASP, 3 runs (100 atoms): 370 to 647 s each on 16 vCPUs (AMD EPYC)."]}